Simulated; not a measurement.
{"material": "amorphous SiO₂/largely crystalline HfO₂ with an oxide layer of 75% Nb and 25% Zr", "family": "dipole layers between amorphous silica and largely crystalline hafnia", "design": {"dopant": "Nb", "codopant": "Zr", "share": 25}, "added_cations_1e14_per_cm2": {"Nb": 5.44, "Zr": 1.81}, "method": "Learned potentials made this structure. NEP89 quenched the two films, and PET-MAD relaxed them, and then, with every mass set to 25 u, melted the middle of the stack at 5000 K, held it at 3200 K for 4.5 ps, cooled it to 1400 K in 9 ps and then to 100 K, and relaxed it. r²SCAN at 500 eV (PAW, Γ point, dipole correction) then relaxed it for up to 12 steps, towards 0.12 eV/Å. Atoms tagged 0 stayed where the potentials put them, and those tagged 2 moved as one body. The undoped stacks' and crystalline oxides' values were calculated beforehand in the DFT code, with the same PAW files. A threshold shift is the vacuum step of a blank, which is the same stack with a layer of HfO₂, less this stack's.", "check_against_measurements": "This method missed its check: for six elements, differences between mean shifts were 0.32 V off, where 0.25 was allowed and predicting no change gives 0.44. That supports a large change's direction, and not its size. The other quantities are unchecked. No measured shift was compared for Nb. No measured shift was compared for Zr.", "limits": "There is no silicon channel, gate metal or fixed charge, and the layer was put at the interface by hand. The potentials have no explicit long-range electrostatics. PET-MAD's energies favour large dipoles more than r²SCAN's do, so it probably exaggerates differences between layers. The slab's free faces can set its gap. The melt's height is fixed by an assumed volume for each oxide, which the added thickness mostly repeats.", "note": "This is one small glass. Its step scatters from glass to glass by 0.6 to 1.2 V, depending on the layer, so only the mean of many is a prediction. A state's shares are as the DFT code divides it among the atoms, and another division would give other shares.", "zero_of_the_shifts": "The blank only adds HfO₂ to HfO₂, which should shift nothing, yet its vacuum step lies 0.26 ± 0.05 V from that of the stack with no layer, for an unknown cause. So the zero of these shifts is unsure by about that much, and those from the blank were mostly more negative than the measured ones. This layer's mean shift is negative from the blank and positive from the stack with no layer, so the calculation doesn't show which way it moves a threshold.", "threshold_shift_of_all_cells_V": {"mean": -0.156, "standard_error": 0.06, "cells": 126, "mean_from_the_stack_with_no_layer": 0.112}, "r2SCAN": {"vacuum_step_hafnia_less_silica_eV": -1.563, "slab_gap_eV": 3.877, "highest_filled_state_shares": {"O": 0.96, "Si": 0.02, "Hf": 0.0, "Nb": 0.01, "Zr": 0.0}, "lowest_empty_state_shares": {"O": 0.32, "Si": 0.01, "Hf": 0.02, "Nb": 0.62, "Zr": 0.04}, "threshold_shift_V": 0.181, "largest_force_left_eV_per_angstrom": 0.105, "dopants": {"Nb": {"effective_coordination_number": 4.81, "oxygen_bond_angstrom": 1.922, "share_of_its_oxygens_on_Si": 0.5, "share_of_its_oxygens_on_Hf": 0.27}, "Zr": {"effective_coordination_number": 5.88, "oxygen_bond_angstrom": 2.11, "share_of_its_oxygens_on_Si": 0.09, "share_of_its_oxygens_on_Hf": 0.64}}, "Si_O_Si_bridges": 40, "oxygens_on_one_Si": 16, "O_O_bonds": 0}, "structure_from_the_learned_potentials": {"cell_angstrom": [10.5, 10.5, 30.0], "elements": "O O O O O O O O Si O Si O O O Si O Si O O Si O Si O O Si Si Si O O O Si O O O Si O Si O O O Si O O O O O O O O Si Si Si Si O Si O O O O Si O O Si O Si O Si O O O Si Si Hf O O Hf Hf O O O O Hf O O O O O Hf O Hf O O O O Hf O O Hf O Hf O Hf O O O O O O Hf O O O O Hf Hf Hf O Hf O O Hf O O O Hf O Hf O O O Hf Hf O O Hf O Hf O O O Hf O Hf O Nb O O Zr O O O O Nb O Nb O O O Nb O O O O Zr O O Nb Nb O O O", "tags": "001010101101101100101000000111100101010101101000101000101111001110101011212122221212212111121121211212122211222212112122112122122122112111121211111111111111111111111111111", "positions_angstrom": [[5.346, 7.885, 5.741], [6.791, 5.822, 6.141], [6.799, 8.6, 9.558], [0.037, 2.566, 6.957], [4.122, 9.286, 12.792], [3.437, 4.273, 8.376], [8.619, 5.798, 12.224], [1.665, 0.792, 5.988], [2.741, 10.054, 12.401], [6.403, 4.384, 12.794], [1.586, 2.216, 6.751], [7.315, 4.788, 10.208], [9.447, 0.097, 12.799], [2.336, 8.826, 7.487], [7.005, 10.24, 9.493], [1.726, 3.354, 10.18], [7.77, 0.373, 6.589], [4.191, 5.452, 6.117], [1.839, 5.125, 15.044], [1.474, 7.513, 7.963], [5.622, 0.365, 10.082], [8.383, 5.905, 6.411], [7.542, 0.557, 8.185], [5.347, 9.317, 7.937], [9.937, 8.491, 6.201], [5.214, 8.133, 9.052], [2.143, 9.734, 6.126], [0.498, 4.382, 12.267], [7.293, 8.973, 12.414], [4.464, 8.155, 10.465], [9.381, 1.746, 12.707], [5.153, 6.782, 8.136], [8.458, 3.424, 8.276], [9.116, 3.437, 16.392], [2.932, 2.97, 9.19], [3.136, 0.579, 11.207], [5.375, 6.476, 6.539], [9.696, 8.588, 11.006], [8.534, 5.994, 8.036], [1.664, 9.083, 11.739], [9.028, 3.075, 6.778], [7.166, 1.992, 15.077], [9.94, 4.642, 9.938], [8.937, 9.77, 6.29], [0.545, 6.875, 12.261], [9.098, 7.178, 5.664], [3.725, 9.862, 5.685], [1.899, 6.135, 7.184], [8.158, 0.095, 10.56], [8.52, 4.809, 9.146], [8.681, 9.631, 11.727], [2.922, 4.879, 6.945], [5.168, 9.394, 6.308], [10.449, 7.977, 7.655], [1.916, 0.891, 15.216], [0.84, 8.941, 5.422], [6.113, 6.54, 11.574], [10.118, 2.208, 11.313], [7.827, 2.149, 12.584], [0.306, 3.609, 10.87], [6.382, 10.398, 5.875], [2.355, 1.893, 8.137], [0.713, 7.974, 11.076], [4.241, 2.54, 10.0], [4.962, 7.827, 15.568], [8.192, 1.866, 6.081], [4.57, 1.247, 10.889], [2.261, 3.598, 6.153], [1.361, 7.443, 9.639], [8.988, 4.465, 5.926], [10.141, 5.653, 12.785], [7.162, 5.338, 11.723], [4.059, 2.436, 24.153], [5.958, 7.702, 16.934], [2.77, 4.189, 24.523], [5.644, 0.676, 19.282], [1.393, 4.188, 23.053], [0.271, 9.438, 22.757], [8.051, 5.931, 22.563], [8.046, 9.433, 22.562], [7.18, 2.302, 18.925], [4.056, 9.436, 24.154], [4.776, 2.853, 14.739], [5.524, 5.937, 22.756], [5.21, 7.686, 24.574], [1.97, 6.157, 18.679], [2.797, 9.436, 22.571], [5.708, 7.627, 19.141], [1.702, 7.627, 20.861], [0.424, 4.118, 19.143], [7.085, 5.943, 18.981], [8.015, 7.684, 24.515], [9.466, 4.158, 20.68], [8.426, 8.774, 15.765], [1.393, 7.689, 23.055], [9.482, 7.812, 20.565], [2.765, 0.686, 24.525], [3.14, 9.407, 20.462], [6.937, 7.768, 20.847], [4.061, 5.936, 24.151], [7.06, 9.415, 18.74], [6.644, 4.187, 23.048], [1.685, 0.731, 20.98], [10.456, 7.688, 24.578], [5.212, 4.186, 24.576], [2.767, 7.689, 24.527], [4.535, 2.396, 18.851], [1.731, 9.524, 19.033], [9.304, 9.436, 24.146], [2.801, 5.94, 22.57], [0.274, 2.438, 22.757], [5.52, 9.438, 22.758], [4.235, 4.197, 20.608], [9.306, 2.437, 24.147], [6.768, 9.658, 16.63], [0.538, 0.738, 19.368], [5.207, 0.687, 24.578], [3.124, 2.482, 20.458], [8.014, 0.689, 24.511], [10.454, 0.687, 24.575], [0.507, 7.7, 19.139], [5.837, 0.918, 17.173], [8.017, 4.189, 24.524], [4.581, 5.951, 18.859], [6.637, 0.688, 23.046], [8.048, 2.445, 22.563], [8.303, 9.445, 20.42], [0.276, 5.939, 22.762], [10.458, 4.185, 24.577], [1.794, 2.361, 18.954], [1.391, 0.688, 23.053], [9.306, 5.935, 24.149], [0.773, 4.454, 17.126], [1.646, 2.495, 15.3], [6.64, 7.688, 23.045], [4.245, 7.657, 20.667], [3.138, 5.952, 20.408], [4.587, 9.432, 18.954], [8.44, 0.533, 16.948], [2.799, 2.434, 22.571], [8.427, 5.95, 20.446], [5.521, 2.438, 22.758], [8.41, 2.431, 20.496], [1.692, 4.262, 20.793], [9.884, 9.427, 16.658], [9.97, 2.49, 14.019], [6.938, 4.118, 20.851], [5.773, 4.259, 19.104], [0.37, 7.903, 17.033], [6.929, 0.619, 20.89], [5.191, 1.631, 12.328], [9.492, 0.622, 20.711], [6.21, 2.656, 13.499], [3.544, 4.217, 17.045], [0.221, 3.83, 15.272], [3.152, 0.756, 16.24], [2.172, 0.315, 13.72], [4.178, 0.711, 20.717], [7.688, 2.359, 16.84], [9.935, 5.336, 14.363], [5.246, 9.421, 15.374], [6.192, 3.605, 17.09], [9.93, 5.935, 19.03], [4.326, 2.34, 16.585], [9.773, 9.567, 18.66], [5.392, 7.277, 14.056], [5.575, 8.156, 12.323], [2.477, 5.615, 16.673], [0.613, 0.076, 15.829], [9.816, 2.395, 18.916], [3.573, 7.121, 16.052]]}, "structure_after_r2SCAN": {"cell_angstrom": [10.5, 10.5, 30.0], "elements": "O O O O O O O O Si O Si O O O Si O Si O O Si O Si O O Si Si Si O O O Si O O O Si O Si O O O Si O O O O O O O O Si Si Si Si O Si O O O O Si O O Si O Si O Si O O O Si Si Hf O O Hf Hf O O O O Hf O O O O O Hf O Hf O O O O Hf O O Hf O Hf O Hf O O O O O O Hf O O O O Hf Hf Hf O Hf O O Hf O O O Hf O Hf O O O Hf Hf O O Hf O Hf O O O Hf O Hf O Nb O O Zr O O O O Nb O Nb O O O Nb O O O O Zr O O Nb Nb O O O", "tags": "001010101101101100101000000111100101010101101000101000101111001110101011212122221212212111121121211212122211222212112122112122122122112111121211111111111111111111111111111", "positions_angstrom": [[5.346, 7.885, 5.741], [6.791, 5.822, 6.141], [6.804, 8.586, 9.568], [0.037, 2.566, 6.957], [4.228, 9.319, 12.742], [3.437, 4.273, 8.376], [8.724, 5.944, 12.173], [1.665, 0.792, 5.988], [2.85, 10.063, 12.316], [6.607, 4.493, 12.864], [1.586, 2.216, 6.751], [7.378, 4.746, 10.258], [9.541, 0.108, 12.742], [2.336, 8.826, 7.487], [7.062, 10.221, 9.489], [1.801, 3.407, 10.219], [7.77, 0.373, 6.589], [4.191, 5.452, 6.117], [2.068, 5.121, 14.796], [1.474, 7.513, 7.963], [5.706, 0.336, 10.124], [8.383, 5.905, 6.411], [7.542, 0.557, 8.185], [5.347, 9.317, 7.937], [9.937, 8.491, 6.201], [5.214, 8.133, 9.052], [2.143, 9.734, 6.126], [0.491, 4.391, 12.23], [7.397, 8.993, 12.386], [4.457, 8.155, 10.453], [9.501, 1.748, 12.6], [5.153, 6.782, 8.136], [8.458, 3.424, 8.276], [9.416, 3.404, 16.251], [2.932, 2.97, 9.19], [3.224, 0.603, 11.139], [5.375, 6.476, 6.539], [9.781, 8.55, 11.006], [8.534, 5.994, 8.036], [1.746, 9.112, 11.68], [9.028, 3.075, 6.778], [7.4, 1.943, 14.882], [9.978, 4.651, 9.885], [8.937, 9.77, 6.29], [0.708, 6.883, 12.246], [9.098, 7.178, 5.664], [3.725, 9.862, 5.685], [1.899, 6.135, 7.184], [8.271, 0.047, 10.494], [8.52, 4.809, 9.146], [8.777, 9.618, 11.694], [2.922, 4.879, 6.945], [5.168, 9.394, 6.308], [10.449, 7.977, 7.655], [2.183, 0.931, 15.114], [0.84, 8.941, 5.422], [6.199, 6.577, 11.456], [10.236, 2.183, 11.201], [7.964, 2.202, 12.406], [0.343, 3.63, 10.819], [6.382, 10.398, 5.875], [2.355, 1.893, 8.137], [0.807, 7.979, 11.055], [4.3, 2.525, 9.893], [5.208, 7.837, 15.412], [8.192, 1.866, 6.081], [4.648, 1.285, 10.833], [2.261, 3.598, 6.153], [1.41, 7.428, 9.622], [8.988, 4.465, 5.926], [10.227, 5.717, 12.749], [7.269, 5.423, 11.722], [4.539, 2.4, 23.918], [6.246, 7.679, 16.734], [3.25, 4.154, 24.288], [6.068, 0.641, 19.084], [1.873, 4.152, 22.818], [0.751, 9.403, 22.522], [8.531, 5.896, 22.328], [8.526, 9.398, 22.327], [7.591, 2.253, 18.712], [4.536, 9.4, 23.919], [4.999, 2.905, 14.643], [6.004, 5.902, 22.521], [5.69, 7.651, 24.34], [2.358, 6.097, 18.475], [3.277, 9.401, 22.336], [6.12, 7.587, 18.925], [2.148, 7.591, 20.631], [0.843, 4.086, 18.931], [7.505, 5.918, 18.749], [8.495, 7.649, 24.28], [9.914, 4.118, 20.456], [8.753, 8.711, 15.576], [1.873, 7.654, 22.82], [9.925, 7.775, 20.352], [3.245, 0.651, 24.29], [3.567, 9.373, 20.222], [7.386, 7.727, 20.619], [4.541, 5.9, 23.916], [7.46, 9.366, 18.512], [7.124, 4.152, 22.813], [2.125, 0.709, 20.72], [10.936, 7.653, 24.344], [5.692, 4.151, 24.341], [3.247, 7.654, 24.292], [4.948, 2.376, 18.67], [2.139, 9.468, 18.804], [9.784, 9.4, 23.911], [3.281, 5.904, 22.335], [0.754, 2.403, 22.522], [6.0, 9.403, 22.523], [4.682, 4.163, 20.41], [9.786, 2.402, 23.912], [7.098, 9.622, 16.411], [0.977, 0.7, 19.1], [5.687, 0.652, 24.343], [3.548, 2.452, 20.23], [8.494, 0.654, 24.276], [10.934, 0.652, 24.34], [0.93, 7.649, 18.927], [6.179, 0.884, 16.986], [8.497, 4.154, 24.289], [4.998, 5.907, 18.65], [7.117, 0.653, 22.811], [8.528, 2.41, 22.328], [8.739, 9.401, 20.183], [0.756, 5.904, 22.527], [10.938, 4.15, 24.342], [2.236, 2.331, 18.695], [1.871, 0.652, 22.818], [9.786, 5.9, 23.914], [1.074, 4.466, 16.909], [1.876, 2.518, 15.139], [7.12, 7.652, 22.81], [4.68, 7.625, 20.444], [3.575, 5.911, 20.179], [4.995, 9.405, 18.734], [8.766, 0.485, 16.726], [3.279, 2.399, 22.336], [8.853, 5.914, 20.212], [6.001, 2.403, 22.523], [8.863, 2.383, 20.257], [2.141, 4.215, 20.569], [10.223, 9.344, 16.474], [10.138, 2.487, 13.887], [7.403, 4.091, 20.621], [6.2, 4.238, 18.905], [0.748, 7.836, 16.808], [7.387, 0.577, 20.662], [5.274, 1.755, 12.238], [9.947, 0.572, 20.458], [6.386, 2.708, 13.384], [3.84, 4.249, 16.815], [0.448, 3.839, 15.081], [3.468, 0.783, 16.065], [2.291, 0.333, 13.622], [4.618, 0.678, 20.506], [7.996, 2.289, 16.622], [10.073, 5.397, 14.326], [5.546, 9.416, 15.192], [6.53, 3.572, 16.911], [10.334, 5.899, 18.814], [4.63, 2.353, 16.479], [10.153, 9.506, 18.44], [5.554, 7.252, 13.905], [5.67, 8.194, 12.215], [2.736, 5.615, 16.421], [0.943, 0.123, 15.843], [10.253, 2.358, 18.695], [3.808, 7.17, 15.905]]}, "run_times": ["melt and quench of 2 cells with the learned potential PET-MAD, 64 runs (171 atoms): 4,089 to 6,558 s each on 4 vCPUs (AMD EPYC).", "r²SCAN relaxation, 128 runs (171 atoms): 105 to 1,025 s each on 16 vCPUs (AMD EPYC, Intel Xeon).", "HSE06 single point, 4 runs (171 atoms): 503 to 756 s each on 16 vCPUs (AMD EPYC)."]}